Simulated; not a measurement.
{"formula": "CaRu2GeSi", "space_group": "I4mm", "property": "orbital make-up of the electronic states", "method": {"name": "r²SCAN, with Löwdin's projections of the states", "program": "our DFT code", "known_error": "In our tests on 61 crystals, our DFT code and VASP agreed within 0.05 eV on a centre and 1 point on a share nine times in ten, but another choice of orbitals often changes a share by 10 to 60% of itself, and typically moves a centre by 0.1 eV, or by 0.3 for an early metal's d and 0.7 for a metal's p."}, "notes": ["Our DFT code projects the states on free atoms' orbitals, made orthogonal by Löwdin's method, and our own script averages over energy, so counts and shares are approximate.", "A shell's centre is the mean energy of the middle 80% of its filled states, over all its element's atoms, and its marks are the means around their 10% and 90% points. Its count includes its share of the bonds, so a formally empty shell has one too.", "Energies are from the Fermi level, and states are counted down to −12 eV, or −17 for Ge 4s, Ge 4p and Si 3p. A shell may have gaps between its marks, so its centre is a mean and needn't be a level. Weight in a distant band can pull a mark far out, and the centre too.", "Densities of states are of both spins, and are converged to about 5%, except beside narrow peaks and in dips. Those at the Fermi level are averaged over about 0.1 eV, so beside a steep edge they take in its tail.", "The rest of the states lies in shells that aren't named, such as most elements' outer s, or in no orbital, as between the atoms. Most metals' empty p shells aren't projected on, so their neighbours' counts and shares take in part of that weight.", "The empty d shell of Ca is projected on for the shares, and not for the counts.", "The d shell of Ca is wide enough to take in part of the neighbours' states, so its weight at the Fermi level can be too high."], "structure": {"cell": {"a": 4.219, "c": 9.787}, "sites": [["Ca", "2a", 0, 0, 0], ["Ru", "4b", 0, 0.5, 0.2464], ["Ge", "2a", 0, 0, 0.3708], ["Si", "2a", 0, 0, 0.6403]], "relaxed_in": "r²SCAN", "starting_structure": "a calculated one from the Open Quantum Materials Database"}, "values": {"filled_shells": {"Ru 4d": {"electrons_per_atom": 7.7, "centre_eV": -2.24, "lower_mark_eV": -4.7, "upper_mark_eV": -0.7}, "Ge 4s": {"electrons_per_atom": 1.4, "centre_eV": -9.16, "lower_mark_eV": -10.2, "upper_mark_eV": -5.0}, "Ge 4p": {"electrons_per_atom": 2.9, "centre_eV": -3.35, "lower_mark_eV": -5.6, "upper_mark_eV": -1.3}, "Si 3p": {"electrons_per_atom": 2.8, "centre_eV": -3.42, "lower_mark_eV": -5.6, "upper_mark_eV": -1.3}}, "states_at_the_fermi_level_per_eV_per_atom": 0.33, "mean_states_per_eV_per_atom_in_ranges_from_the_fermi_level": {"−1.5 to 0 eV": 0.88, "−0.3 to 0 eV": 0.32, "0 to 0.3 eV": 0.41, "0 to 1.5 eV": 0.35}, "shares_at_the_fermi_level_percent": {"Ru 4d": 57, "Ca 3d": 12, "Ge 4p": 11, "Si 3p": 10, "Ge 4s": 2, "the rest": 9}, "states_at_the_fermi_level_per_eV_per_atom_of_its_element": {"Ca 3d": 0.2, "Ru 4d": 0.47, "Ge 4s": 0.03, "Ge 4p": 0.18, "Si 3p": 0.16}}, "ground_state": {"method": "r²SCAN", "program": "our DFT code", "energy_above_hull_meV_per_atom": 0, "magnetic_order": "none"}, "notes_on_the_results": {"notes": ["Within 1.5 eV of the Fermi level the density of states, per eV and atom and averaged over about 0.1 eV, is highest (1.22) at −1.15 eV. It stays above half of that from −2.23 to −0.48 eV, which reaches beyond those 1.5 eV. Within 1.5 eV of the Fermi level it is lowest (0.28) at +0.95 eV."]}, "run_times": {"this_property": ["Our DFT code, r²SCAN single point with density of states, 2 runs (5 atoms, 9×9×9 k-mesh, 17×17×17 k-mesh for the density of states): 46 to 51 s each on 4 vCPUs (AMD EPYC).", "Of these, the runs added for the analysis of the shells (methods run: r²SCAN) used 3.1 vCPU-minutes.", "Of these, the runs added for the analysis of the Fermi level (methods run: r²SCAN) used 3.4 vCPU-minutes.", "A calculation may also rest on runs that weren't added for it."]}}